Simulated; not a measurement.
{"formula": "Ba7Mg2Au2", "space_group": "Cmmm", "property": "Bader charges", "method": {"name": "r²SCAN, with Bader's analysis of the density", "program": "our DFT code", "known_error": "In our tests on over 100 crystals, our DFT code's and VASP's mean charges of an element differed by 0.01 e in the median, and by about 0.3 e at most, in perchlorates, where our DFT code's match a calculation with all the electrons."}, "notes": ["Sites are numbered by element in the order of the structure's list, and are given only where an element's atoms differ by 0.05 e or more.", "A Bader charge is not an oxidation state: in a salt it's usually smaller, and in an alloy it also counts how the atoms share the space.", "Our own script averages the atoms' charges, and gives any maximum of the density on a bond between two like atoms of a non-metal or metalloid to those atoms.", "Electrons between the atoms, as in an electride, count as an atom's unless the density has a maximum there.", "The values leave out spin–orbit coupling.", "The remaining notes are on the crystal's structure and ground state.", "r²SCAN can give a metal moments that are too large, or that the real one lacks, and can choose the wrong order."], "caution": "The crystal's structure or ground state is in some doubt; see the notes after the results.", "values": {"mean_charges_e": {"Ba": 0.92, "Mg": -1.31, "Au": -1.92}, "charges_of_unlike_sites_e": {"Ba1": 1.07, "Ba2": 0.83, "Ba3": 0.93}, "mean_basin_volumes_Å3": {"Ba": 40.5, "Mg": 64.9, "Au": 52.0}}, "structure": {"cell": {"a": 9.508, "b": 13.129, "c": 8.289}, "sites": [["Ba", "2a", 0, 0, 0], ["Ba", "4l", 0, 0.5, 0.2427], ["Ba", "8m", 0.25, 0.25, 0.2557], ["Mg", "4h", 0.1599, 0, 0.5], ["Au", "4i", 0, 0.2895, 0]], "relaxed_in": "r²SCAN", "starting_structure": "a calculated one from the Alexandria database"}, "ground_state": {"method": "r²SCAN", "program": "our DFT code", "energy_above_hull_meV_per_atom": 76, "magnetic_order": "ferrimagnetic"}, "notes_on_the_results": {"notes": ["The remaining notes are on the crystal's structure and ground state.", "In its magnetic order, a distortion shifts atoms by up to 0.02 Å, which is averaged out in the structure that is given."]}, "run_times": {"this_property": ["Our DFT code, r²SCAN single point with Bader charges, with its SCF unconverged (22 atoms, 90 k-points, spin-polarised): 14 min on 16 vCPUs (Intel Xeon).", "Our DFT code, r²SCAN single point with Bader charges (22 atoms, 90 k-points, spin-polarised): 64 min on 32 vCPUs (Intel Xeon).", "Together these used 38 vCPU-hours."]}}